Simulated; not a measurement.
{"formula": "Ge8Se7S", "space_group": "P-1", "property": "self-trapping of a carrier as a small polaron", "of": {"carrier": "electron"}, "method": {"name": "r²SCAN+rVV10 supercell at one k-point, searched from several distortions in PBEsol, with the carrier's self-interaction avoided by taking its energy from an orbital of the distorted, neutral cell and its forces from a run with a twentieth of it", "program": "VASP 6.6.1, with our DFT code for the permittivities", "known_error": "In 34 cases in oxides and halides, of which only three were free holes, it agreed with measurement on whether a carrier traps itself."}, "notes": ["A starting distortion around a single atom was calculated for Ge, and for no other element. A lower state may have been missed, since the starting structures covered three of the eight sites of Ge.", "Only a few of the crystal's bonds and sites were distorted, so a trap elsewhere isn't ruled out."], "caution": "The crystal's structure or ground state is in some doubt; see the notes after the results.", "values": {"trapping_energy_eV": 0.0}, "structure": {"cell": {"a": 8.805, "b": 8.805, "c": 11.539, "alpha": 73.81, "beta": 73.65, "gamma": 62.17}, "sites": [["Ge", "2i", 0.088, 0.2162, 0.1227], ["Ge", "2i", 0.0898, 0.4721, 0.6256], ["Ge", "2i", 0.1533, 0.0244, 0.8768], ["Ge", "2i", 0.1587, 0.7781, 0.3762], ["Ge", "2i", 0.3332, 0.7267, 0.6297], ["Ge", "2i", 0.3495, 0.4641, 0.1214], ["Ge", "2i", 0.4004, 0.2845, 0.8785], ["Ge", "2i", 0.409, 0.0274, 0.3754], ["Se", "2i", 0.0305, 0.5211, 0.1459], ["Se", "2i", 0.1023, 0.0964, 0.3512], ["Se", "2i", 0.1471, 0.1537, 0.6481], ["Se", "2i", 0.2808, 0.7701, 0.1469], ["Se", "2i", 0.358, 0.3437, 0.3496], ["Se", "2i", 0.3936, 0.4076, 0.6505], ["Se", "2i", 0.4698, 0.9778, 0.8529], ["S", "2i", 0.2156, 0.7361, 0.8467]], "relaxed_in": "r²SCAN+rVV10", "starting_structure": "an ordered model of a disordered alloy, made by putting other elements into a structure from the Materials Project or the Crystallography Open Database and relaxing it with the learned potential PET-OMat"}, "ground_state": {"method": "r²SCAN+rVV10", "program": "our DFT code", "energy_above_hull_meV_per_atom": 30, "magnetic_order": "none"}, "notes_on_the_results": {"notes": ["The supercell has 96 atoms, and its images lie 12.4 Å apart. In that cell, at one mean-value k-point, away from Γ, VASP relaxed five starting distortions with PBEsol, in which none bound the electron, and then the likeliest of them with r²SCAN+rVV10. In r²SCAN+rVV10, at that k-point, the undistorted cell's lowest empty orbital is 77% on Ge and 20% on Se, counting only what lies within spheres about the atoms, which would miss much of it if it is s-like.", "No self-trapped electron was found. From the likeliest starting structure it spread too far to count as localised in both functionals, even when the forces that it exerts on the atoms were artificially increased. So the trapping energy is given as 0. A large polaron, wider than the cell, isn't ruled out.", "The remaining notes are on the crystal's structure and ground state.", "At its size, the gap in r²SCAN+rVV10 is typically 20 to 40% too narrow, by our tests, and can be under half the real one."]}, "run_times": {"this_property": ["Our DFT code, r²SCAN single point, 2 runs (32 atoms): 56 s (18 k-points) and 95 s (60 k-points) on 4 vCPUs (Intel Xeon).", "Our DFT code, r²SCAN single point with band energies (32 atoms, 18 k-points, bands at 68 k-points): 4 s on one H100 GPU.", "Our DFT code, r²SCAN single point with band energies (32 atoms, 18 k-points, bands at 52 k-points): 77 s on 4 vCPUs (Intel Xeon 6975P-C).", "Our DFT code, r²SCAN DFPT Γ-point phonons, permittivity and Born charges with their ground state (32 atoms, 48 k-points, 100-point k-mesh for the density and further k-points of its own for the field's response): 9.6 min on 32 vCPUs (AMD EPYC)."]}}